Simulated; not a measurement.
{"material": "amorphous SiO₂/largely crystalline HfO₂ with an oxide layer of 50% In and 50% Sc", "family": "dipole layers between amorphous silica and largely crystalline hafnia", "design": {"dopant": "In", "codopant": "Sc", "share": 50}, "added_cations_1e14_per_cm2": {"In": 3.63, "Sc": 3.63}, "method": "Learned potentials made this structure. NEP89 quenched the two films, and PET-MAD relaxed them, and then, with every mass set to 25 u, melted the middle of the stack at 5000 K, held it at 3200 K for 4.5 ps, cooled it to 1400 K in 9 ps and then to 100 K, and relaxed it. r²SCAN at 500 eV (PAW, Γ point, dipole correction) then relaxed it for up to 12 steps, towards 0.12 eV/Å. Atoms tagged 0 stayed where the potentials put them, and those tagged 2 moved as one body. The undoped stacks' and crystalline oxides' values were calculated beforehand in the DFT code, with the same PAW files. A threshold shift is the vacuum step of a blank, which is the same stack with a layer of HfO₂, less this stack's.", "check_against_measurements": "This method missed its check: for six elements, differences between mean shifts were 0.32 V off, where 0.25 was allowed and predicting no change gives 0.44. That supports a large change's direction, and not its size. The other quantities are unchecked. No measured shift was compared for In. Measured with Sc alone, in other stacks: −0.05 V for a whole film of its oxide, with fixed charge taken out (Adachi et al., ECS Transactions 11(4), 157, 2007).", "limits": "There is no silicon channel, gate metal or fixed charge, and the layer was put at the interface by hand. The potentials have no explicit long-range electrostatics. PET-MAD's energies favour large dipoles more than r²SCAN's do, so it probably exaggerates differences between layers. The slab's free faces can set its gap. The melt's height is fixed by an assumed volume for each oxide, which the added thickness mostly repeats.", "note": "This is one small glass. Its step scatters from glass to glass by 0.6 to 1.2 V, depending on the layer, so only the mean of many is a prediction. A state's shares are as the DFT code divides it among the atoms, and another division would give other shares.", "zero_of_the_shifts": "The blank only adds HfO₂ to HfO₂, which should shift nothing, yet its vacuum step lies 0.26 ± 0.05 V from that of the stack with no layer, for an unknown cause. So the zero of these shifts is unsure by about that much, and those from the blank were mostly more negative than the measured ones. This layer's mean shift is negative from the blank and positive from the stack with no layer, so the calculation doesn't show which way it moves a threshold.", "threshold_shift_of_all_cells_V": {"mean": -0.08, "standard_error": 0.066, "cells": 127, "mean_from_the_stack_with_no_layer": 0.192}, "r2SCAN": {"vacuum_step_hafnia_less_silica_eV": -1.645, "slab_gap_eV": 3.016, "highest_filled_state_shares": {"O": 0.95, "Si": 0.01, "Hf": 0.04, "Sc": 0.01, "In": 0.0}, "lowest_empty_state_shares": {"O": 0.48, "Si": 0.0, "Hf": 0.11, "Sc": 0.01, "In": 0.4}, "threshold_shift_V": -0.299, "largest_force_left_eV_per_angstrom": 0.277, "dopants": {"In": {"effective_coordination_number": 4.95, "oxygen_bond_angstrom": 2.149, "share_of_its_oxygens_on_Si": 0.5, "share_of_its_oxygens_on_Hf": 0.6}, "Sc": {"effective_coordination_number": 4.55, "oxygen_bond_angstrom": 2.064, "share_of_its_oxygens_on_Si": 0.53, "share_of_its_oxygens_on_Hf": 0.53}}, "Si_O_Si_bridges": 40, "oxygens_on_one_Si": 17, "O_O_bonds": 0}, "structure_from_the_learned_potentials": {"cell_angstrom": [10.5, 10.5, 29.0], "elements": "O O O O O Si Si O Si Si Si Si O O O O O O Si O O O Si O Si Si O Si Si O O O O O O Si O O O O Si O O O O Si Si Si O O O Si Si Si O O O O O O O Si O O O Si O O Si Si O O Hf Hf O Hf Hf O Hf O O O O O Hf O O O O Hf O O Hf Hf Hf Hf Hf O Hf O O Hf Hf O O O O O O O O Hf O O Hf O Hf O O O O O Hf O O Hf O O O O O Hf O O O O Hf O Hf O O O Hf O O Sc O O O In O Sc In In O In Sc O O Sc O O O O", "tags": "11100010101011010011110001001100010111001110101101010011110111000111000021212112221112111112212111112221211122222222222121111112212221112112122211111111111111111111", "positions_angstrom": [[7.2, 0.53, 9.901], [1.525, 8.091, 10.276], [6.944, 4.79, 13.526], [3.056, 2.138, 5.419], [9.836, 2.84, 7.712], [6.588, 8.017, 8.669], [10.055, 9.801, 12.102], [6.633, 6.939, 7.465], [2.953, 8.253, 9.521], [5.746, 5.693, 6.977], [5.092, 2.338, 13.452], [9.728, 3.36, 6.158], [9.324, 9.716, 10.654], [3.712, 1.189, 16.183], [7.892, 8.933, 8.514], [3.696, 1.503, 13.177], [4.562, 0.267, 6.586], [6.863, 2.815, 7.652], [7.589, 6.642, 10.979], [0.388, 3.099, 12.234], [5.875, 2.755, 9.978], [6.503, 7.543, 10.187], [1.737, 2.535, 6.253], [1.404, 1.349, 7.329], [3.181, 6.99, 6.832], [1.156, 7.337, 11.672], [0.522, 5.616, 8.661], [4.098, 9.515, 7.453], [6.468, 9.2, 16.632], [0.67, 0.392, 12.203], [2.936, 9.624, 8.605], [5.341, 8.984, 8.342], [10.031, 4.957, 6.283], [1.756, 0.175, 14.703], [1.696, 6.51, 6.431], [10.033, 2.728, 10.948], [3.998, 8.232, 10.774], [2.782, 7.406, 18.418], [3.284, 7.019, 8.467], [5.412, 4.876, 8.338], [5.883, 5.006, 12.357], [0.362, 1.821, 9.849], [8.868, 6.536, 9.989], [1.871, 3.975, 7.021], [9.586, 4.071, 10.175], [6.883, 3.196, 6.057], [9.103, 2.679, 16.155], [10.139, 5.537, 9.995], [3.531, 8.483, 6.33], [6.188, 4.004, 17.309], [0.426, 2.668, 5.297], [4.002, 7.713, 12.306], [5.512, 3.273, 8.452], [0.095, 1.511, 8.285], [0.53, 5.915, 11.303], [7.904, 7.231, 12.434], [4.881, 6.328, 12.545], [0.122, 8.275, 12.494], [6.562, 4.777, 5.928], [6.339, 1.765, 12.385], [8.518, 2.157, 11.269], [8.494, 10.175, 9.329], [9.449, 0.382, 8.187], [4.343, 6.039, 6.252], [8.344, 2.953, 5.45], [6.972, 1.855, 10.828], [4.755, 3.817, 12.538], [4.243, 8.833, 13.396], [0.892, 5.282, 7.123], [4.426, 1.811, 6.21], [4.299, 2.592, 7.633], [5.72, 2.302, 5.362], [7.291, 1.723, 23.273], [3.796, 4.047, 19.252], [2.038, 0.579, 23.692], [7.367, 3.978, 19.058], [3.79, 1.73, 23.272], [3.787, 10.223, 18.444], [7.393, 0.296, 19.165], [2.035, 5.833, 23.7], [0.288, 2.983, 21.694], [9.038, 8.272, 23.642], [5.595, 4.471, 20.011], [5.68, 0.996, 14.61], [0.027, 2.728, 19.32], [5.543, 0.579, 23.696], [0.902, 10.247, 17.516], [5.108, 3.266, 14.899], [1.892, 4.537, 19.987], [9.24, 6.967, 17.222], [5.008, 8.562, 16.586], [0.286, 5.508, 21.886], [3.786, 6.983, 23.27], [0.228, 9.879, 19.415], [9.039, 9.64, 22.163], [1.414, 4.371, 16.234], [7.107, 7.667, 19.663], [7.518, 8.614, 17.809], [6.629, 4.836, 15.452], [9.348, 1.072, 15.756], [9.036, 5.831, 23.703], [0.287, 1.726, 23.273], [5.539, 9.644, 22.167], [8.975, 3.122, 17.722], [5.538, 5.835, 23.7], [9.146, 4.094, 20.068], [1.419, 1.261, 19.622], [0.2, 5.614, 17.419], [7.29, 0.258, 21.875], [5.537, 3.021, 23.647], [9.039, 3.018, 23.656], [2.037, 9.646, 22.164], [2.035, 8.274, 23.636], [0.287, 8.234, 21.683], [7.289, 6.98, 23.272], [0.287, 0.261, 21.877], [9.038, 4.39, 22.181], [7.297, 2.98, 21.694], [5.534, 8.275, 23.642], [5.905, 9.577, 19.988], [3.789, 8.235, 21.684], [2.267, 3.638, 14.523], [5.448, 2.083, 16.645], [1.991, 9.24, 20.146], [9.374, 1.06, 19.248], [2.532, 1.071, 17.878], [10.194, 3.611, 15.448], [7.293, 8.23, 21.686], [3.787, 5.507, 21.887], [5.308, 7.155, 19.322], [3.791, 0.261, 21.88], [5.538, 4.395, 22.178], [2.04, 3.02, 23.648], [6.744, 2.084, 19.088], [7.22, 9.204, 15.193], [2.293, 6.09, 15.413], [0.286, 6.982, 23.27], [7.984, 6.347, 15.699], [3.884, 8.663, 19.536], [9.037, 0.574, 23.694], [8.738, 9.377, 20.056], [7.29, 5.507, 21.886], [2.035, 4.393, 22.176], [3.79, 2.983, 21.69], [6.52, 0.295, 17.183], [0.198, 10.048, 15.676], [4.126, 2.381, 18.343], [8.962, 9.905, 13.364], [7.591, 2.771, 15.483], [3.838, 6.77, 16.753], [10.356, 7.902, 18.722], [8.441, 7.887, 14.197], [1.586, 1.911, 13.345], [7.687, 0.737, 14.309], [7.945, 6.103, 18.679], [1.172, 6.361, 19.185], [3.782, 10.432, 14.513], [6.786, 5.202, 11.046], [9.867, 8.206, 15.706], [3.407, 5.202, 14.04], [3.208, 4.866, 17.57], [4.971, 5.89, 15.268], [2.504, 6.991, 12.558], [1.283, 2.865, 17.646]]}, "structure_after_r2SCAN": {"cell_angstrom": [10.5, 10.5, 29.0], "elements": "O O O O O Si Si O Si Si Si Si O O O O O O Si O O O Si O Si Si O Si Si O O O O O O Si O O O O Si O O O O Si Si Si O O O Si Si Si O O O O O O O Si O O O Si O O Si Si O O Hf Hf O Hf Hf O Hf O O O O O Hf O O O O Hf O O Hf Hf Hf Hf Hf O Hf O O Hf Hf O O O O O O O O Hf O O Hf O Hf O O O O O Hf O O Hf O O O O O Hf O O O O Hf O Hf O O O Hf O O Sc O O O In O Sc In In O In Sc O O Sc O O O O", "tags": "11100010101011010011110001001100010111001110101101010011110111000111000021212112221112111112212111112221211122222222222121111112212221112112122211111111111111111111", "positions_angstrom": [[7.189, 0.486, 9.867], [1.479, 8.049, 10.235], [6.806, 4.619, 13.315], [3.056, 2.138, 5.419], [9.836, 2.84, 7.712], [6.588, 8.017, 8.669], [10.072, 9.703, 12.067], [6.633, 6.939, 7.465], [2.918, 8.246, 9.503], [5.746, 5.693, 6.977], [4.944, 2.224, 13.357], [9.728, 3.36, 6.158], [9.366, 9.729, 10.616], [3.646, 1.257, 15.954], [7.892, 8.933, 8.514], [3.603, 1.317, 13.099], [4.562, 0.267, 6.586], [6.863, 2.815, 7.652], [7.507, 6.507, 10.876], [0.303, 2.943, 12.26], [5.846, 2.703, 9.955], [6.467, 7.515, 10.166], [1.737, 2.535, 6.253], [1.404, 1.349, 7.329], [3.181, 6.99, 6.832], [1.111, 7.253, 11.609], [0.522, 5.616, 8.661], [4.098, 9.515, 7.453], [6.282, 9.17, 16.331], [0.786, 0.168, 12.32], [2.936, 9.624, 8.605], [5.341, 8.984, 8.342], [10.031, 4.957, 6.283], [1.708, 0.19, 15.01], [1.696, 6.51, 6.431], [9.98, 2.672, 10.946], [3.966, 8.188, 10.729], [2.421, 7.083, 18.373], [3.284, 7.019, 8.467], [5.412, 4.876, 8.338], [5.737, 4.848, 12.162], [0.343, 1.773, 9.863], [8.793, 6.43, 9.891], [1.871, 3.975, 7.021], [9.554, 4.0, 10.145], [6.883, 3.196, 6.057], [8.931, 2.706, 15.894], [10.088, 5.47, 9.951], [3.531, 8.483, 6.33], [5.964, 4.032, 17.086], [0.426, 2.668, 5.297], [3.954, 7.612, 12.232], [5.512, 3.273, 8.452], [0.095, 1.511, 8.285], [0.474, 5.836, 11.256], [7.84, 7.047, 12.332], [4.779, 6.188, 12.409], [0.04, 8.15, 12.426], [6.562, 4.777, 5.928], [6.268, 1.643, 12.322], [8.46, 2.111, 11.265], [8.502, 10.168, 9.311], [9.449, 0.382, 8.187], [4.343, 6.039, 6.252], [8.344, 2.953, 5.45], [6.93, 1.794, 10.79], [4.628, 3.644, 12.335], [4.212, 8.73, 13.304], [0.892, 5.282, 7.123], [4.426, 1.811, 6.21], [4.299, 2.592, 7.633], [5.72, 2.302, 5.362], [6.882, 1.503, 22.968], [3.374, 3.748, 19.019], [1.629, 0.36, 23.388], [7.012, 3.965, 18.839], [3.381, 1.51, 22.968], [3.128, 9.859, 17.816], [7.003, 0.314, 19.107], [1.626, 5.613, 23.396], [-0.122, 2.763, 21.389], [8.629, 8.053, 23.337], [5.173, 4.328, 19.734], [5.582, 0.942, 14.533], [-0.253, 2.671, 19.012], [5.133, 0.36, 23.391], [0.305, 10.193, 17.216], [4.931, 3.238, 14.724], [1.428, 4.267, 19.697], [9.006, 6.894, 17.007], [4.778, 8.68, 16.053], [-0.124, 5.289, 21.581], [3.376, 6.763, 22.966], [-0.172, 9.874, 19.111], [8.629, 9.421, 21.859], [1.19, 4.397, 16.044], [6.73, 7.602, 19.272], [7.241, 8.382, 17.433], [6.477, 4.766, 15.229], [9.262, 1.16, 15.367], [8.626, 5.611, 23.398], [-0.122, 1.506, 22.969], [5.13, 9.424, 21.863], [8.762, 3.022, 17.489], [5.128, 5.616, 23.395], [8.795, 3.985, 19.812], [1.056, 1.136, 19.19], [-0.076, 5.513, 17.315], [6.881, 0.038, 21.57], [5.128, 2.802, 23.343], [8.63, 2.798, 23.351], [1.628, 9.427, 21.859], [1.625, 8.055, 23.332], [-0.122, 8.015, 21.379], [6.879, 6.76, 22.968], [-0.122, 0.042, 21.573], [8.628, 4.17, 21.876], [6.888, 2.761, 21.39], [5.125, 8.056, 23.338], [5.431, 9.454, 19.698], [3.379, 8.015, 21.379], [2.122, 3.57, 14.428], [5.335, 2.038, 16.552], [1.573, 9.158, 19.857], [8.941, 1.025, 19.183], [2.1, 0.928, 17.251], [9.917, 3.774, 15.228], [6.883, 8.01, 21.381], [3.378, 5.288, 21.582], [4.953, 7.176, 18.568], [3.382, 0.041, 21.575], [5.129, 4.176, 21.873], [1.63, 2.801, 23.343], [6.353, 2.071, 18.66], [7.153, 9.24, 14.962], [2.179, 6.049, 15.282], [-0.123, 6.762, 22.965], [7.792, 6.291, 15.455], [3.424, 8.593, 19.197], [8.627, 0.355, 23.389], [8.291, 9.232, 19.747], [6.88, 5.287, 21.582], [1.626, 4.174, 21.872], [3.38, 2.763, 21.386], [6.328, 0.174, 17.065], [-0.103, 9.956, 15.314], [3.744, 2.08, 18.185], [8.964, 9.837, 13.297], [7.384, 2.739, 15.315], [3.746, 6.655, 16.745], [10.005, 7.849, 18.503], [8.304, 7.794, 14.05], [1.575, 1.806, 13.359], [7.566, 0.741, 14.049], [7.637, 6.009, 18.485], [0.705, 6.265, 19.15], [3.788, 10.226, 14.57], [6.66, 5.102, 10.868], [9.734, 8.049, 15.503], [3.331, 5.101, 13.98], [2.998, 4.649, 17.339], [4.842, 5.872, 15.166], [2.448, 6.924, 12.488], [0.994, 2.762, 17.282]]}, "run_times": ["melt and quench of 2 cells with the learned potential PET-MAD, 64 runs (164 atoms): 2,557 to 7,213 s each on 4 vCPUs (AMD EPYC, Intel Xeon).", "r²SCAN relaxation, 128 runs (164 atoms): 101 to 719 s each on 16 vCPUs (AMD EPYC, Intel Xeon).", "HSE06 single point, 4 runs (164 atoms): 594 to 761 s each on 16 vCPUs (AMD EPYC, Intel Xeon)."]}